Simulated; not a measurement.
{"formula": "GaAl2P3", "space_group": "Cc", "property": "second-order optical susceptibility", "method": {"name": "r²SCAN perturbation theory to third order, for the electrons at low frequency with the ions held", "program": "The DFT code, with our own scripts for the figures over directions", "known_error": "In our tests on 17 crystals with gaps over 1.5 eV in r²SCAN, a main entry was typically 15% from the one measured with infrared light and at worst 3 times it, in NaNO₂, and small entries were far rougher."}, "notes": ["The response has local fields but no excitons, and keeps r²SCAN's own gap, which is about 1.9 eV on its k-mesh, though a mesh can miss the band edges.", "d is half of χ⁽²⁾, in Voigt's notation with x along a, y along b and z normal to both. Symmetry, and Kleinman's at low frequency, gives the entries that aren't listed, and all change sign in the inverted crystal.", "A powder's d is Kurtz and Perry's root mean square over orientations, which ignores phase matching. The largest d is a size, without its sign.", "Miller's ratio is the powder's d over the cube of the mean linear susceptibility.", "The remaining notes are on the crystal's structure and ground state.", "The gap in r²SCAN is typically 20 to 30% too narrow, by our tests."], "caution": "Some of these results are doubtful; see the notes after them.", "values": {"powder_d_pm_per_V": 19.9, "largest_d_with_pump_and_harmonic_polarised_alike_pm_per_V": 27.9, "light_polarised_for_that_d": "along z", "d_pm_per_V": {"d33": -27.9, "d12": -19.1, "d11": 19.0, "d32": 13.5, "d31": 13.5, "d13": 0.04}, "refractive_indices_for_light_polarised": {"along b": 2.821, "at θ = 78° from z and φ = 0° from x": 2.823, "at θ = 12° from z and φ = 180° from x": 2.824}, "miller_ratio_pm_per_V": 0.059}, "structure": {"cell": {"a": 6.702, "b": 11.606, "c": 6.701, "beta": 109.48}, "sites": [["Ga", "4a", 0, 0.0831, 0], ["Al", "4a", 0.0002, 0.2498, 0.5001], ["Al", "4a", 0.4997, 0.0833, 0.5], ["P", "4a", 0.3749, 0.4168, 0.1252], ["P", "4a", 0.3752, 0.2502, 0.6251], ["P", "4a", 0.3749, 0.0834, 0.125]], "relaxed_in": "r²SCAN", "starting_structure": "a calculated one from the Alexandria database"}, "ground_state": {"method": "r²SCAN", "program": "dft", "energy_above_hull_meV_per_atom": 3, "magnetic_order": "none"}, "notes_on_the_results": {"notes": ["The k-points, the basis and the real-space grids leave an error of up to about 8% of the largest entry of χ⁽²⁾. That is the program's own bound, whose part from the k-points was 2 to 25 times the true error in our tests."]}, "run_times": {"this_property": ["r²SCAN DFPT Raman tensors and χ⁽²⁾ with their ground state (12 atoms, 4×4×4 k-mesh, 6×6×6 k-mesh for the field's response in a reduced basis): 6.3 min on 16 vCPUs (AMD EPYC)."]}}